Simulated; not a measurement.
{"material": "amorphous AlN on 4H-SiC", "family": "amorphous insulators on GaN and silicon carbide", "design": {"channel": "4H-SiC", "host": "Al", "guest": null, "share": 0.2, "nitrogen": 1}, "what": "band alignment of amorphous AlN on 4H-SiC(0001)", "method": "The line-up is the mean of 5 stacks in r²SCAN, and the insulator's edges are the median of 6 vibrating cells in dielectric-dependent PBE0. All were quenched with the learned potential PET-MAD. The channel's edges are HSE06's, with spin–orbit coupling. The code is our DFT code, but for the channel's lattice and spin–orbit shift and the permittivity, which are VASP's. The interfaces are abrupt, with no interlayer. A stack has a gap if r²SCAN gives it over 0.3 eV at its one k-point. The others are averaged in, and the barriers are unsound if they are the majority. VASP is version 6.6.1, in our patched build r9 for the channel, and our patched build r10 for the permittivity. Stacks and cells of the glass are tested by their structures, with limits of our own, and those that fail are left out of the means. A stack fails if no chain of bonds leads through its insulator, if it holds a molecule of N₂, or if it partly crystallised. A cell of the glass fails for either of the last two reasons, and also counts as partly crystallised if neighbouring cations' bond-order vectors q₆ overlap by over 0.5 on average. One with a bond between two anions is also run in r²SCAN on 2×2×2 k-points, and fails unless it has a gap of at least 0.5 eV there. Any that fail several tests are counted under only one. The method's own check against measurements was made without these tests. PET-MAD gives forces in two ways, as the gradient of its energy and by a quicker direct prediction, which needn't agree with it. The glass alone was quenched with the gradient. The stacks, and the glasses in the method's own check against measurements, were quenched with the direct forces. On average, the middles of the stacks' films are 94% as dense as the glass. The optical permittivity is from r²SCAN in VASP.", "check_against_measurements": {"summary": "Barriers for holes were compared with 18 photoemission values from three groups, mostly of simple oxides on GaN. A change of insulator within one group's values was 0.63 eV off, against 1.03 eV for predicting no change, but among the metal oxides alone it was hardly better than predicting no change. Barriers for electrons failed the same check (1.6 eV off, no better than no change), and oxynitrides, the interface's own dipole and the other properties are unchecked.", "properties": {"barrier for holes": {"bar": "missed, with an error in a change of 0.63 eV, where 0.5 was allowed and predicting no change gives 1.03", "least_change_taken_as_resolved": "0.65 eV"}}, "failed": {"barrier for electrons": "an error in a change of 1.63 eV, against a bar of 0.50 and 1.60 for predicting no change"}}, "known_limit": "Against 12 measured cases on GaN and SiC, ten of this method's conduction edges were within about 0.8 eV, as often high as low. MgO's was about 3 eV too low, and that of an oxide of Al and Ti 1.5 eV too high. So a change in the barrier for electrons between insulators was no better than predicting none.", "caveats": ["By our own rule, a cell is partly crystallised if its cations' strongest Bragg peak is over half a perfect crystal's. Glassy ones have 0.15 to 0.4 of it, and some lie between.", "The hybrid's gaps of these glasses can miss those of real films by about 2 eV either way. Silica's is 9.9 eV against a measured 8.9 (Afanas'ev and Stesmans, 2000), and MgO's barriers on GaN are 2.3 eV for holes and 0.1 for electrons, against a measured 1.2 and 2.8 (Supardan and colleagues, 2019)."], "percent_of_stacks_with_a_gap": null, "channel_gap_ev": 3.137, "values": {"electron_barrier_ev": null, "hole_barrier_ev": null, "insulator_gap_ev": 3.704, "density_g_cm3": 2.978, "optical_permittivity": 4.407}, "standard_errors_of_sampling": {"electron_barrier_ev": null, "hole_barrier_ev": null, "insulator_gap_ev": 0.093, "density_g_cm3": 0.036, "optical_permittivity": 0.029}, "tests_of_the_structures": {"stacks": {"calculated": 10, "passed": 5, "partly_crystallised": 5}, "cells_of_the_glass": {"calculated": 6, "passed": 6}}, "definitions": "The barrier for holes is the channel's valence edge less the insulator's, and that for electrons is the insulator's conduction edge less the channel's. By our own rule, the glass's valence edge passes over one filled level for every 20 anions, which in oxides usually puts it 0.2 to 0.7 eV under the highest, and with nitrogen can put it further. Its conduction edge passes over up to as many empty levels that are spread over fewer than ten atoms.", "notes_on_the_results": {"why_null": "Values of percent_of_stacks_with_a_gap, electron_barrier_ev and hole_barrier_ev that aren't known to be sound are left out."}, "run_times": ["r²SCAN and HSE06 on the channel's crystal in our DFT code (8 atoms): 8 s on 16 vCPUs (Intel Xeon).", "melt and quench of the insulator on the channel with PET-MAD, 10 runs (316 atoms): 1,041 to 3,436 s each on 16 vCPUs (AMD EPYC, Intel Xeon).", "r²SCAN relaxation of the stack in our DFT code, 10 runs (412 atoms): 149 to 624 s each on 16 vCPUs (AMD EPYC, Intel Xeon).", "melt, quench and vibrations of the glass with PET-MAD, on its energy's gradient, 6 runs (142 atoms): 4,654 to 4,740 s each on 4 vCPUs (AMD EPYC).", "r²SCAN relaxation of the glass in our DFT code, 6 runs (142 atoms): 60 to 143 s each on 16 vCPUs (AMD EPYC, Intel Xeon).", "levels of the glass in our DFT code, once with HSE06 and twice with dielectric-dependent PBE0, 6 runs (142 atoms): 159 to 272 s each on 16 vCPUs (AMD EPYC, Intel Xeon)."]}